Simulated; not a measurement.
{"material": "amorphous SiO₂/largely crystalline HfO₂ with an oxide layer of 75% Ta and 25% P", "family": "dipole layers between amorphous silica and largely crystalline hafnia", "design": {"dopant": "Ta", "codopant": "P", "share": 25}, "added_cations_1e14_per_cm2": {"P": 1.81, "Ta": 5.44}, "method": "Learned potentials made this structure. NEP89 quenched the two films, and PET-MAD relaxed them, and then, with every mass set to 25 u, melted the middle of the stack at 5000 K, held it at 3200 K for 4.5 ps, cooled it to 1400 K in 9 ps and then to 100 K, and relaxed it. r²SCAN at 500 eV (PAW, Γ point, dipole correction) then relaxed it for up to 12 steps, towards 0.12 eV/Å. Atoms tagged 0 stayed where the potentials put them, and those tagged 2 moved as one body. The undoped stacks' and crystalline oxides' values were calculated beforehand in the DFT code, with the same PAW files. A threshold shift is the vacuum step of a blank, which is the same stack with a layer of HfO₂, less this stack's. In trials with P alone, no chain of bonds joined the silica to the hafnia in 3 of 16 cells. The shift of such a cell is that of two separate faces with the oxide between them, and not of a bonded gate stack.", "check_against_measurements": "This method missed its check: for six elements, differences between mean shifts were 0.32 V off, where 0.25 was allowed and predicting no change gives 0.44. That supports a large change's direction, and not its size. The other quantities are unchecked.", "limits": "There is no silicon channel, gate metal or fixed charge, and the layer was put at the interface by hand. The potentials have no explicit long-range electrostatics. PET-MAD's energies favour large dipoles more than r²SCAN's do, so it probably exaggerates differences between layers. The slab's free faces can set its gap. The melt's height is fixed by an assumed volume for each oxide, which the added thickness mostly repeats.", "note": "This is one small glass. Its step scatters from glass to glass by 0.6 to 1.2 V, depending on the layer, so only the mean of many is a prediction. A state's shares are as the DFT code divides it among the atoms, and another division would give other shares.", "zero_of_the_shifts": "The blank only adds HfO₂ to HfO₂, which should shift nothing, yet its vacuum step lies 0.26 ± 0.05 V from that of the stack with no layer, for an unknown cause. So the zero of these shifts is unsure by about that much, and those from the blank were mostly more negative than the measured ones. This layer's mean shift is negative from the blank and positive from the stack with no layer, so the calculation doesn't show which way it moves a threshold.", "threshold_shift_of_all_cells_V": {"mean": -0.209, "standard_error": 0.077, "cells": 125, "mean_from_the_stack_with_no_layer": 0.042}, "r2SCAN": {"vacuum_step_hafnia_less_silica_eV": -1.75, "slab_gap_eV": 3.645, "highest_filled_state_shares": {"O": 0.94, "Si": 0.0, "Hf": 0.01, "Ta": 0.01, "P": 0.04}, "lowest_empty_state_shares": {"O": 0.35, "Si": 0.0, "Hf": 0.03, "Ta": 0.62, "P": 0.0}, "threshold_shift_V": 0.123, "largest_force_left_eV_per_angstrom": 0.098, "dopants": {"P": {"effective_coordination_number": 3.86, "oxygen_bond_angstrom": 1.545, "share_of_its_oxygens_on_Si": 0.0, "share_of_its_oxygens_on_Hf": 0.38}, "Ta": {"effective_coordination_number": 5.17, "oxygen_bond_angstrom": 1.944, "share_of_its_oxygens_on_Si": 0.16, "share_of_its_oxygens_on_Hf": 0.44}}, "Si_O_Si_bridges": 46, "oxygens_on_one_Si": 4, "O_O_bonds": 0}, "structure_from_the_learned_potentials": {"cell_angstrom": [10.5, 10.5, 30.0], "elements": "O O O Si O Si Si Si O O O O O O Si O Si Si O O O O O O Si O Si O O Si Si Si O Si O O O Si Si O O O O O O O O Si O O O Si O Si O O O O O O Si O Si O Si O Si O Si O Si O O O O O O O Hf O O O O O O Hf Hf Hf O Hf O Hf O O Hf O O O O O O O O O O Hf O O Hf O O O O Hf O Hf Hf O O O O Hf O Hf O O Hf O O O Hf Hf O O Hf Hf Hf Hf O Hf Hf O O Hf O O O O Ta O O O O O O O Ta O Ta O Ta O O O O O Ta P O P Ta O", "tags": "1010001111111110011110001100010101011111001110111010111000000010011100001121121121221222111112221212112112221122111122222121122111112122222122211111111111111111111111111111", "positions_angstrom": [[5.692, 7.805, 11.424], [4.009, 0.845, 5.787], [3.228, 1.623, 12.559], [4.506, 9.771, 5.902], [3.148, 3.468, 6.254], [2.521, 4.906, 6.851], [3.335, 4.956, 9.817], [9.393, 2.939, 9.226], [4.897, 10.196, 12.243], [9.976, 5.876, 10.962], [0.018, 5.258, 14.629], [10.038, 9.515, 12.283], [2.1, 5.647, 10.6], [8.448, 7.486, 12.337], [4.816, 1.322, 12.323], [4.399, 2.02, 8.147], [7.486, 9.611, 6.093], [3.998, 1.998, 9.743], [2.94, 0.797, 10.138], [0.743, 1.299, 11.664], [7.43, 9.829, 11.834], [7.993, 0.663, 5.952], [10.472, 0.589, 6.336], [8.596, 8.468, 5.679], [5.941, 9.403, 11.349], [7.302, 5.915, 10.578], [9.773, 7.464, 6.235], [3.448, 8.718, 5.191], [9.188, 4.302, 8.364], [2.244, 0.729, 11.62], [3.411, 1.947, 6.849], [8.505, 6.012, 11.683], [0.634, 7.739, 5.345], [10.438, 2.641, 11.324], [2.069, 1.305, 7.508], [2.134, 9.723, 12.207], [1.113, 7.319, 12.494], [8.718, 8.908, 11.624], [0.918, 6.637, 11.02], [0.03, 3.52, 12.663], [2.666, 6.396, 6.143], [0.243, 10.16, 8.732], [8.956, 8.703, 10.02], [3.252, 3.385, 10.099], [3.427, 1.265, 15.374], [9.349, 5.873, 6.162], [5.793, 9.857, 9.797], [0.916, 8.894, 12.847], [0.949, 7.9, 9.997], [8.902, 1.745, 8.23], [5.222, 1.911, 10.84], [9.834, 4.478, 6.876], [4.717, 5.546, 10.402], [9.573, 4.217, 13.786], [0.446, 3.055, 9.799], [1.863, 9.152, 7.031], [10.144, 7.732, 7.812], [6.03, 9.548, 5.32], [9.42, 3.087, 6.07], [0.948, 4.583, 7.024], [9.185, 1.55, 6.63], [3.348, 5.159, 8.208], [5.868, 6.652, 10.288], [7.209, 9.273, 7.656], [2.166, 7.961, 5.916], [5.681, 1.763, 13.586], [10.308, 8.644, 9.129], [8.855, 2.615, 10.756], [1.078, 0.036, 7.392], [4.611, 9.432, 7.5], [5.838, 8.989, 8.454], [5.655, 7.423, 8.842], [2.428, 6.103, 15.717], [5.51, 5.93, 19.327], [1.722, 4.327, 24.757], [8.665, 6.419, 19.528], [8.848, 9.244, 19.743], [4.161, 0.818, 24.807], [9.888, 0.716, 19.225], [8.388, 4.3, 20.999], [1.757, 2.58, 22.8], [5.857, 9.61, 19.421], [1.721, 0.827, 24.753], [6.974, 7.821, 24.758], [0.595, 0.765, 21.091], [5.599, 4.321, 23.284], [0.351, 4.324, 23.282], [8.267, 6.07, 24.382], [0.646, 4.363, 21.173], [7.047, 2.762, 20.581], [1.374, 3.096, 15.525], [1.994, 6.013, 20.719], [5.426, 3.823, 14.874], [4.164, 4.32, 24.808], [5.598, 0.819, 23.285], [9.412, 0.823, 24.809], [3.25, 7.632, 20.806], [1.759, 9.572, 22.799], [9.36, 1.526, 17.43], [9.415, 4.322, 24.807], [0.744, 9.658, 19.09], [0.634, 7.837, 21.044], [9.73, 2.575, 22.992], [8.299, 1.11, 20.4], [5.433, 2.673, 19.287], [8.265, 9.57, 24.383], [9.735, 9.575, 22.994], [4.482, 2.57, 22.994], [7.246, 9.795, 20.753], [3.053, 4.32, 20.244], [7.009, 6.072, 22.798], [9.733, 6.072, 22.988], [3.426, 6.83, 18.129], [4.289, 4.199, 18.587], [6.194, 7.809, 21.088], [9.758, 4.497, 19.492], [8.264, 2.572, 24.384], [4.484, 9.569, 22.991], [7.01, 9.566, 22.8], [6.974, 4.324, 24.754], [1.723, 7.821, 24.751], [4.546, 0.756, 19.462], [1.76, 6.069, 22.795], [10.152, 7.816, 19.151], [0.737, 6.022, 19.163], [4.484, 6.07, 22.991], [0.348, 0.825, 23.284], [3.403, 9.539, 19.172], [5.886, 0.914, 21.151], [5.854, 4.313, 21.247], [2.037, 9.587, 20.668], [1.852, 2.503, 20.617], [9.415, 7.82, 24.804], [1.359, 0.522, 16.832], [0.351, 7.821, 23.279], [5.602, 7.819, 23.284], [3.015, 6.069, 24.38], [3.014, 2.571, 24.383], [4.164, 7.819, 24.808], [7.015, 5.912, 20.686], [3.015, 9.568, 24.382], [7.007, 2.57, 22.801], [6.971, 0.82, 24.754], [4.708, 7.897, 19.392], [3.006, 8.684, 16.014], [5.424, 6.387, 15.023], [5.876, 10.245, 15.321], [10.01, 4.497, 17.304], [1.055, 4.81, 16.181], [4.349, 2.818, 16.939], [6.905, 2.15, 16.413], [7.48, 9.687, 17.24], [2.821, 1.888, 18.771], [8.043, 3.499, 18.698], [7.316, 4.9, 16.167], [8.408, 4.96, 12.913], [5.305, 1.722, 15.464], [3.138, 0.856, 20.999], [2.521, 2.157, 16.792], [0.783, 9.119, 14.459], [1.277, 9.252, 16.241], [0.237, 2.616, 19.381], [0.23, 8.018, 17.162], [4.95, 5.251, 16.931], [5.166, 0.433, 17.42], [5.326, 8.381, 17.125], [3.974, 7.011, 16.348], [6.078, 9.78, 16.799], [2.348, 4.114, 17.566], [5.899, 5.022, 15.657], [8.473, 3.044, 16.783], [9.041, 3.183, 14.914]]}, "structure_after_r2SCAN": {"cell_angstrom": [10.5, 10.5, 30.0], "elements": "O O O Si O Si Si Si O O O O O O Si O Si Si O O O O O O Si O Si O O Si Si Si O Si O O O Si Si O O O O O O O O Si O O O Si O Si O O O O O O Si O Si O Si O Si O Si O Si O O O O O O O Hf O O O O O O Hf Hf Hf O Hf O Hf O O Hf O O O O O O O O O O Hf O O Hf O O O O Hf O Hf Hf O O O O Hf O Hf O O Hf O O O Hf Hf O O Hf Hf Hf Hf O Hf Hf O O Hf O O O O Ta O O O O O O O Ta O Ta O Ta O O O O O Ta P O P Ta O", "tags": "1010001111111110011110001100010101011111001110111010111000000010011100001121121121221222111112221212112112221122111122222121122111112122222122211111111111111111111111111111", "positions_angstrom": [[5.699, 7.82, 11.427], [4.009, 0.845, 5.787], [3.244, 1.624, 12.535], [4.506, 9.771, 5.902], [3.148, 3.468, 6.254], [2.521, 4.906, 6.851], [3.344, 4.971, 9.818], [9.417, 2.938, 9.208], [4.932, 10.223, 12.264], [9.992, 5.948, 10.903], [0.305, 5.399, 14.512], [10.036, 9.54, 12.367], [2.118, 5.668, 10.606], [8.454, 7.511, 12.347], [4.833, 1.348, 12.283], [4.399, 2.02, 8.147], [7.486, 9.611, 6.093], [3.984, 2.017, 9.724], [2.923, 0.822, 10.102], [0.75, 1.331, 11.663], [7.442, 9.85, 11.839], [7.993, 0.663, 5.952], [10.472, 0.589, 6.336], [8.596, 8.468, 5.679], [5.958, 9.418, 11.351], [7.312, 5.926, 10.604], [9.773, 7.464, 6.235], [3.448, 8.718, 5.191], [9.188, 4.302, 8.364], [2.248, 0.753, 11.585], [3.411, 1.947, 6.849], [8.545, 6.054, 11.668], [0.634, 7.739, 5.345], [10.528, 2.704, 11.266], [2.069, 1.305, 7.508], [2.144, 9.73, 12.104], [1.117, 7.361, 12.479], [8.738, 8.937, 11.655], [0.946, 6.68, 10.998], [0.247, 3.677, 12.526], [2.666, 6.396, 6.143], [0.243, 10.16, 8.732], [8.998, 8.715, 10.058], [3.248, 3.403, 10.105], [3.734, 1.396, 15.312], [9.349, 5.873, 6.162], [5.797, 9.856, 9.8], [0.956, 8.938, 12.834], [1.001, 7.928, 9.964], [8.902, 1.745, 8.23], [5.217, 1.907, 10.793], [9.834, 4.478, 6.876], [4.73, 5.55, 10.401], [9.84, 4.348, 13.7], [0.497, 3.022, 9.711], [1.863, 9.152, 7.031], [10.144, 7.732, 7.812], [6.03, 9.548, 5.32], [9.42, 3.087, 6.07], [0.948, 4.583, 7.024], [9.185, 1.55, 6.63], [3.348, 5.159, 8.208], [5.877, 6.662, 10.294], [7.209, 9.273, 7.656], [2.166, 7.961, 5.916], [5.753, 1.915, 13.45], [10.322, 8.646, 9.127], [8.926, 2.697, 10.765], [1.078, 0.036, 7.392], [4.611, 9.432, 7.5], [5.838, 8.989, 8.454], [5.655, 7.423, 8.842], [2.773, 6.299, 15.594], [5.928, 6.142, 19.211], [2.19, 4.547, 24.635], [9.071, 6.622, 19.413], [9.263, 9.466, 19.632], [4.628, 1.038, 24.685], [10.303, 0.916, 19.114], [8.811, 4.502, 20.882], [2.225, 2.8, 22.678], [6.267, 9.819, 19.285], [2.188, 1.047, 24.631], [7.441, 8.041, 24.636], [1.023, 0.964, 20.959], [6.066, 4.541, 23.162], [0.818, 4.544, 23.159], [8.734, 6.29, 24.259], [1.073, 4.583, 21.051], [7.449, 2.982, 20.436], [1.728, 3.3, 15.398], [2.41, 6.224, 20.589], [5.764, 4.0, 14.748], [4.631, 4.54, 24.686], [6.066, 1.039, 23.163], [9.879, 1.043, 24.687], [3.672, 7.837, 20.679], [2.227, 9.792, 22.677], [9.674, 1.721, 17.363], [9.882, 4.542, 24.685], [1.169, 9.838, 18.944], [1.063, 8.048, 20.931], [10.197, 2.795, 22.869], [8.701, 1.327, 20.252], [5.805, 2.893, 19.159], [8.732, 9.79, 24.261], [10.202, 9.795, 22.872], [4.949, 2.79, 22.872], [7.65, 10.017, 20.619], [3.464, 4.532, 20.124], [7.476, 6.292, 22.676], [10.2, 6.292, 22.866], [3.831, 6.971, 18.029], [4.636, 4.392, 18.433], [6.621, 8.028, 20.962], [10.161, 4.702, 19.368], [8.731, 2.792, 24.262], [4.951, 9.789, 22.869], [7.477, 9.786, 22.678], [7.441, 4.544, 24.632], [2.19, 8.041, 24.629], [4.952, 0.967, 19.336], [2.227, 6.289, 22.673], [10.54, 8.008, 19.051], [1.139, 6.229, 19.045], [4.951, 6.29, 22.869], [0.815, 1.046, 23.162], [3.814, 9.743, 19.055], [6.308, 1.133, 21.022], [6.282, 4.527, 21.129], [2.454, 9.794, 20.539], [2.269, 2.723, 20.489], [9.882, 8.04, 24.682], [1.636, 0.748, 16.759], [0.818, 8.041, 23.157], [6.069, 8.039, 23.162], [3.482, 6.289, 24.258], [3.481, 2.791, 24.26], [4.631, 8.039, 24.686], [7.431, 6.123, 20.558], [3.482, 9.788, 24.26], [7.474, 2.79, 22.679], [7.438, 1.041, 24.632], [5.123, 8.094, 19.266], [3.28, 8.858, 15.992], [5.75, 6.56, 14.887], [6.213, 10.452, 15.181], [10.36, 4.675, 17.192], [1.388, 5.014, 16.047], [4.669, 3.012, 16.808], [7.23, 2.348, 16.292], [7.837, 9.854, 17.072], [3.203, 2.11, 18.661], [8.386, 3.744, 18.592], [7.67, 5.085, 16.01], [8.573, 5.013, 12.917], [5.605, 1.917, 15.348], [3.56, 1.072, 20.876], [2.826, 2.342, 16.681], [1.009, 9.252, 14.438], [1.563, 9.448, 16.192], [0.636, 2.824, 19.27], [0.534, 8.165, 17.063], [5.331, 5.444, 16.808], [5.534, 0.628, 17.294], [5.664, 8.587, 16.975], [4.324, 7.199, 16.232], [6.435, 9.98, 16.65], [2.678, 4.317, 17.447], [6.25, 5.206, 15.517], [8.796, 3.222, 16.685], [9.388, 3.295, 14.84]]}, "run_times": ["melt and quench of 2 cells with the learned potential PET-MAD, 64 runs (172 atoms): 3,131 to 8,071 s each on 4 vCPUs (AMD EPYC).", "r²SCAN relaxation, 128 runs (172 atoms): 114 to 1,486 s each on 16 vCPUs (AMD EPYC, Intel Xeon).", "HSE06 single point, 4 runs (172 atoms): 612 to 1,026 s each on 16 vCPUs (AMD EPYC, Intel Xeon)."]}